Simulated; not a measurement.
{"material": "amorphous SiO₂/largely crystalline HfO₂ with an oxide layer of 75% Dy and 25% Ce", "family": "dipole layers between amorphous silica and largely crystalline hafnia", "design": {"dopant": "Ce", "codopant": "Dy", "share": 75}, "added_cations_1e14_per_cm2": {"Ce": 1.81, "Dy": 5.44}, "method": "Learned potentials made this structure. NEP89 quenched the two films, and PET-MAD relaxed them, and then, with every mass set to 25 u, melted the middle of the stack at 5000 K, held it at 3200 K for 4.5 ps, cooled it to 1400 K in 9 ps and then to 100 K, and relaxed it. r²SCAN in our DFT code at 500 eV (PAW, Γ point, dipole correction) then relaxed it for up to 12 steps, towards 0.12 eV/Å. Atoms tagged 0 stayed where the potentials put them, and those tagged 2 moved as one body. The undoped stacks' and crystalline oxides' values were calculated beforehand in our DFT code, with the same PAW files. A threshold shift is the vacuum step of a blank, which is the same stack with a layer of HfO₂, less this stack's. The learned potential is poor for open 4f shells, so it melted Y in place of Dy, and only the DFT relaxation tells the two apart. There Dy is trivalent, with its 4f electrons held in the core, so their levels are left out of the gap.", "check_against_measurements": "This method missed its check: for six elements, differences between mean shifts were 0.32 V off, where 0.25 was allowed and predicting no change gives 0.44. That supports a large change's direction, and not its size. The other quantities are unchecked. No measured shift was compared for Ce. Measured with Dy alone, in other stacks: about −0.25 V from a 1 nm cap, of which an unknown share reached the interface (Van Elshocht et al., Journal of Vacuum Science and Technology B 27, 209, 2009).", "limits": "There is no silicon channel, gate metal or fixed charge, and the layer was put at the interface by hand. The potentials have no explicit long-range electrostatics. PET-MAD's energies favour large dipoles more than r²SCAN's do, so it probably exaggerates differences between layers. The slab's free faces can set its gap. The melt's height is fixed by an assumed volume for each oxide, which the added thickness mostly repeats.", "note": "This is one small glass. Its step scatters from glass to glass by 0.6 to 1.2 V, depending on the layer, so only the mean of many is a prediction. A state's shares are as our DFT code divides it among the atoms, and another division would give other shares.", "caution": "Some of these results are doubtful; see the notes after them.", "zero_of_the_shifts": "The blank only adds HfO₂ to HfO₂, which should shift nothing, yet its vacuum step lies 0.26 ± 0.05 V from that of the stack with no layer, for an unknown cause. So the zero of these shifts is unsure by about that much, and those from the blank were mostly more negative than the measured ones.", "threshold_shift_of_all_cells_V": {"mean": -0.515, "standard_error": 0.065, "cells": 123, "mean_from_the_stack_with_no_layer": -0.246}, "r2SCAN": {"vacuum_step_hafnia_less_silica_eV": -2.54, "slab_gap_eV": 1.767, "highest_filled_state_shares": {"Si": 0.02, "O": 0.95, "Hf": 0.01, "Dy": 0.01, "Ce": 0.01}, "lowest_empty_state_shares": {"Si": 0.0, "O": 0.05, "Hf": 0.01, "Dy": 0.0, "Ce": 0.95}, "threshold_shift_V": 0.138, "largest_force_left_eV_per_angstrom": 0.092, "dopants": {"Ce": {"effective_coordination_number": 4.48, "oxygen_bond_angstrom": 2.183, "share_of_its_oxygens_on_Si": 0.33, "share_of_its_oxygens_on_Hf": 0.56}, "Dy": {"effective_coordination_number": 5.34, "oxygen_bond_angstrom": 2.268, "share_of_its_oxygens_on_Si": 0.57, "share_of_its_oxygens_on_Hf": 0.48}}, "Si_O_Si_bridges": 40, "oxygens_on_one_Si": 16, "O_O_bonds": 0}, "structure_from_the_learned_potentials": {"cell_angstrom": [10.5, 10.5, 29.0], "elements": "Si O O O O O Si Si Si O O Si O O O O Si O Si O O Si Si O O O Si O O Si O O Si Si O Si O Si O O Si Si Si O O O O O Si O O O O O O O O O Si O O O Si O Si O Si O O O Si O Hf Hf Hf O O O O O O O O O O O O Hf Hf Hf O O Hf Hf Hf O Hf Hf O Hf Hf O O O O O Hf O O O Hf Hf O Hf O O O Hf O Hf O O O O O O O O Hf O O O O O O Hf Hf Hf O Hf O O O O O Dy O O O Dy O O O O O Dy Dy Dy Ce O O Dy Ce O O", "tags": "111000101110100101011000000101000111100011001001010100101011011010010101222211222112211111121122212121211122111121112212211112222212212122211122111111111111111111111", "positions_angstrom": [[8.06, 5.09, 11.23], [8.886, 5.264, 9.818], [4.529, 0.236, 9.769], [1.648, 9.165, 5.502], [3.771, 7.743, 5.124], [7.476, 1.032, 5.765], [9.909, 1.534, 13.185], [8.667, 5.42, 8.178], [1.675, 8.366, 16.125], [1.918, 2.169, 11.046], [8.575, 4.71, 12.748], [5.131, 8.196, 5.911], [0.557, 0.545, 12.576], [7.151, 5.95, 8.058], [3.136, 3.356, 7.067], [7.768, 8.288, 17.66], [9.757, 3.975, 6.156], [2.678, 7.014, 20.256], [4.71, 3.02, 7.039], [6.541, 1.855, 12.674], [1.94, 4.198, 9.325], [0.182, 9.459, 6.118], [2.316, 7.725, 5.82], [6.136, 0.165, 7.787], [9.752, 8.157, 5.781], [8.655, 4.036, 7.344], [6.038, 0.501, 6.228], [2.165, 10.04, 10.596], [9.465, 2.635, 5.351], [1.916, 3.805, 10.928], [4.958, 1.707, 6.101], [1.26, 6.576, 5.401], [10.224, 6.617, 5.966], [3.696, 9.511, 10.487], [0.2, 2.708, 14.045], [7.41, 2.202, 11.358], [0.551, 8.229, 14.879], [5.891, 5.716, 7.069], [1.317, 1.88, 8.369], [0.708, 3.971, 6.873], [5.655, 1.162, 9.044], [3.525, 5.147, 12.995], [0.189, 0.71, 8.528], [9.818, 6.382, 7.537], [6.551, 6.643, 14.231], [0.458, 9.828, 7.694], [9.933, 0.17, 5.402], [6.928, 1.376, 10.047], [9.016, 1.282, 6.118], [0.694, 4.476, 11.687], [6.062, 6.858, 5.895], [10.433, 0.544, 10.083], [9.345, 1.273, 7.739], [4.539, 5.926, 7.961], [3.685, 8.04, 9.717], [2.402, 7.455, 7.431], [7.261, 6.489, 11.559], [9.585, 5.311, 5.228], [1.201, 0.723, 11.101], [3.321, 4.317, 11.62], [4.741, 8.423, 7.482], [2.21, 5.294, 13.919], [9.488, 7.815, 14.826], [5.104, 2.772, 8.584], [7.368, 7.328, 12.968], [5.697, 9.625, 5.405], [1.774, 3.389, 7.938], [9.006, 7.444, 13.311], [5.662, 4.224, 6.47], [9.228, 6.456, 15.708], [3.788, 7.325, 8.237], [6.7, 8.793, 12.897], [4.378, 4.449, 23.436], [7.878, 9.701, 23.454], [6.128, 1.784, 22.339], [7.878, 0.669, 22.062], [0.87, 2.929, 18.342], [9.056, 0.864, 14.35], [6.13, 8.407, 23.823], [4.379, 3.196, 21.851], [7.882, 8.45, 21.869], [6.043, 1.727, 20.314], [2.636, 7.076, 16.045], [6.126, 5.596, 23.869], [6.125, 0.35, 23.875], [7.084, 4.461, 15.915], [4.121, 0.656, 18.636], [1.229, 4.111, 19.874], [4.476, 6.135, 19.256], [7.812, 8.066, 19.61], [5.676, 4.454, 19.812], [4.378, 0.668, 22.054], [0.627, 2.399, 16.131], [0.873, 0.936, 19.284], [4.378, 9.703, 23.451], [0.878, 0.67, 22.055], [0.878, 4.45, 23.441], [7.703, 4.55, 20.025], [4.381, 8.448, 21.868], [4.442, 9.612, 19.808], [7.877, 4.448, 23.44], [1.906, 9.726, 19.612], [2.628, 0.353, 23.872], [6.221, 6.945, 20.265], [0.25, 0.66, 17.326], [7.885, 5.844, 18.472], [2.63, 7.038, 22.348], [9.625, 3.157, 23.815], [9.694, 1.544, 20.255], [9.727, 4.48, 19.946], [4.459, 2.764, 19.456], [1.002, 7.861, 19.506], [9.631, 8.409, 23.825], [7.807, 0.921, 19.575], [5.231, 9.818, 15.1], [2.627, 2.432, 16.06], [7.879, 5.924, 22.056], [9.628, 1.787, 22.343], [4.438, 8.143, 18.658], [9.63, 7.04, 22.349], [2.63, 5.597, 23.869], [0.983, 5.872, 18.678], [9.645, 7.32, 20.228], [0.872, 4.47, 16.027], [2.433, 2.061, 20.198], [2.63, 3.157, 23.807], [0.874, 3.196, 21.857], [9.629, 0.352, 23.876], [2.628, 1.786, 22.338], [7.878, 3.197, 21.854], [4.1, 6.629, 12.698], [9.628, 5.597, 23.869], [0.88, 5.921, 22.055], [7.76, 2.916, 18.901], [0.879, 8.447, 21.867], [7.141, 2.73, 16.897], [0.878, 9.704, 23.45], [6.129, 7.039, 22.348], [6.127, 3.155, 23.808], [9.168, 9.762, 17.195], [7.788, 0.711, 17.522], [9.233, 3.116, 16.614], [4.38, 5.922, 22.051], [2.628, 8.409, 23.821], [8.961, 1.985, 11.891], [0.093, 4.893, 13.676], [8.553, 9.021, 15.37], [7.077, 3.782, 11.022], [6.286, 1.916, 15.294], [6.799, 6.543, 16.482], [4.848, 5.828, 17.332], [2.55, 9.711, 15.932], [5.194, 2.743, 17.61], [6.521, 9.728, 19.832], [9.217, 9.757, 19.252], [4.107, 0.845, 16.407], [3.105, 4.894, 15.997], [7.038, 0.157, 14.095], [4.406, 8.356, 13.84], [4.144, 9.378, 12.035], [4.51, 4.409, 14.094], [6.56, 3.84, 13.889], [9.834, 5.073, 17.485], [3.19, 4.454, 19.291], [0.59, 8.385, 17.463]]}, "structure_after_r2SCAN": {"cell_angstrom": [10.5, 10.5, 29.0], "elements": "Si O O O O O Si Si Si O O Si O O O O Si O Si O O Si Si O O O Si O O Si O O Si Si O Si O Si O O Si Si Si O O O O O Si O O O O O O O O O Si O O O Si O Si O Si O O O Si O Hf Hf Hf O O O O O O O O O O O O Hf Hf Hf O O Hf Hf Hf O Hf Hf O Hf Hf O O O O O Hf O O O Hf Hf O Hf O O O Hf O Hf O O O O O O O O Hf O O O O O O Hf Hf Hf O Hf O O O O O Dy O O O Dy O O O O O Dy Dy Dy Ce O O Dy Ce O O", "tags": "111000101110100101011000000101000111100011001001010100101011011010010101222211222112211111121122212121211122111121112212211112222212212122211122111111111111111111111", "positions_angstrom": [[8.022, 5.058, 11.142], [8.915, 5.218, 9.792], [4.483, 0.268, 9.741], [1.648, 9.165, 5.502], [3.771, 7.743, 5.124], [7.476, 1.032, 5.765], [9.872, 1.541, 13.12], [8.667, 5.42, 8.178], [1.693, 8.336, 15.827], [1.854, 2.145, 11.065], [8.519, 4.7, 12.662], [5.131, 8.196, 5.911], [0.486, 0.485, 12.567], [7.151, 5.95, 8.058], [3.136, 3.356, 7.067], [7.798, 8.24, 17.325], [9.757, 3.975, 6.156], [2.671, 6.958, 19.954], [4.71, 3.02, 7.039], [6.479, 1.81, 12.53], [1.936, 4.198, 9.312], [0.182, 9.459, 6.118], [2.316, 7.725, 5.82], [6.136, 0.165, 7.787], [9.752, 8.157, 5.781], [8.655, 4.036, 7.344], [6.038, 0.501, 6.228], [2.141, 10.02, 10.606], [9.465, 2.635, 5.351], [1.885, 3.773, 10.89], [4.958, 1.707, 6.101], [1.26, 6.576, 5.401], [10.224, 6.617, 5.966], [3.682, 9.531, 10.46], [0.204, 2.738, 13.874], [7.387, 2.166, 11.25], [0.594, 8.153, 14.562], [5.891, 5.716, 7.069], [1.317, 1.88, 8.369], [0.708, 3.971, 6.873], [5.63, 1.159, 9.011], [3.501, 5.175, 12.86], [0.189, 0.71, 8.528], [9.818, 6.382, 7.537], [6.526, 6.695, 14.016], [0.458, 9.828, 7.694], [9.933, 0.17, 5.402], [6.947, 1.328, 9.958], [9.016, 1.282, 6.118], [0.665, 4.48, 11.606], [6.062, 6.858, 5.895], [10.407, 0.521, 10.076], [9.345, 1.273, 7.739], [4.539, 5.926, 7.961], [3.684, 8.058, 9.711], [2.402, 7.455, 7.431], [7.171, 6.436, 11.387], [9.585, 5.311, 5.228], [1.162, 0.688, 11.101], [3.311, 4.251, 11.556], [4.741, 8.423, 7.482], [2.19, 5.323, 13.778], [9.516, 7.792, 14.507], [5.104, 2.772, 8.584], [7.334, 7.348, 12.733], [5.697, 9.625, 5.405], [1.774, 3.389, 7.938], [8.99, 7.434, 13.01], [5.662, 4.224, 6.47], [9.249, 6.429, 15.381], [3.788, 7.325, 8.237], [6.701, 8.819, 12.648], [4.369, 4.39, 23.115], [7.869, 9.642, 23.134], [6.119, 1.725, 22.019], [7.869, 0.61, 21.741], [0.897, 2.873, 18.092], [9.021, 0.967, 14.354], [6.121, 8.348, 23.503], [4.37, 3.137, 21.531], [7.873, 8.391, 21.548], [6.012, 1.656, 20.001], [2.651, 7.05, 15.845], [6.117, 5.537, 23.548], [6.116, 0.291, 23.555], [7.122, 4.425, 15.646], [4.113, 0.625, 18.293], [1.224, 4.099, 19.578], [4.468, 6.095, 18.972], [7.811, 8.031, 19.278], [5.656, 4.417, 19.551], [4.369, 0.609, 21.733], [0.62, 2.387, 15.929], [0.893, 0.892, 19.01], [4.368, 9.644, 23.13], [0.869, 0.611, 21.734], [0.869, 4.391, 23.121], [7.685, 4.507, 19.73], [4.371, 8.389, 21.547], [4.423, 9.59, 19.487], [7.868, 4.389, 23.119], [1.938, 9.68, 19.32], [2.619, 0.294, 23.551], [6.228, 6.898, 19.953], [0.269, 0.623, 17.064], [7.854, 5.796, 18.173], [2.621, 6.98, 22.028], [9.616, 3.098, 23.494], [9.689, 1.488, 19.944], [9.716, 4.446, 19.608], [4.448, 2.721, 19.148], [1.002, 7.815, 19.193], [9.622, 8.35, 23.504], [7.796, 0.87, 19.272], [5.324, 9.74, 14.967], [2.618, 2.429, 15.826], [7.87, 5.865, 21.735], [9.618, 1.728, 22.023], [4.43, 8.108, 18.368], [9.62, 6.981, 22.029], [2.621, 5.538, 23.548], [0.993, 5.847, 18.397], [9.644, 7.275, 19.906], [0.859, 4.453, 15.829], [2.458, 1.999, 19.908], [2.62, 3.098, 23.486], [0.864, 3.138, 21.537], [9.62, 0.293, 23.555], [2.619, 1.727, 22.017], [7.868, 3.138, 21.534], [4.064, 6.644, 12.501], [9.619, 5.538, 23.549], [0.871, 5.862, 21.735], [7.713, 2.867, 18.632], [0.869, 8.388, 21.547], [7.136, 2.692, 16.622], [0.869, 9.644, 23.13], [6.12, 6.98, 22.027], [6.118, 3.096, 23.488], [9.177, 9.754, 16.878], [7.779, 0.676, 17.221], [9.237, 3.115, 16.438], [4.37, 5.863, 21.73], [2.619, 8.35, 23.501], [8.917, 1.951, 11.834], [0.058, 4.929, 13.563], [8.617, 9.018, 15.049], [7.043, 3.747, 10.942], [6.189, 1.877, 15.069], [6.774, 6.506, 16.208], [4.867, 5.788, 17.065], [2.591, 9.658, 15.58], [5.19, 2.754, 17.323], [6.517, 9.68, 19.507], [9.199, 9.711, 18.939], [4.141, 0.868, 16.091], [3.102, 4.847, 15.825], [7.036, 0.12, 13.894], [4.382, 8.315, 13.738], [4.143, 9.44, 12.009], [4.501, 4.479, 13.975], [6.506, 3.81, 13.654], [9.801, 5.097, 17.197], [3.179, 4.417, 18.923], [0.6, 8.378, 17.152]]}, "notes_on_the_results": {"known_limit": "Where our DFT code holds a lanthanide's 4f shell in the core, it uses pslibrary's PAW files with an added f projector. That projector was set by agreement with VASP, so a repeat in VASP isn't wholly independent. "}, "run_times": ["melt and quench of 2 cells with the learned potential PET-MAD, 64 runs (165 atoms): 2,135 to 6,013 s each on 4 vCPUs (AMD EPYC, Intel Xeon).", "r²SCAN relaxation in our DFT code, 128 runs (165 atoms): 300 to 4,334 s each on 16 vCPUs (AMD EPYC, Intel Xeon).", "HSE06 single point in our DFT code, 4 runs (165 atoms): 596 to 1,143 s each on 16 vCPUs (AMD EPYC, Intel Xeon)."]}